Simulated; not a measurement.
{"formula": "SiH4Te", "space_group": "Amm2", "property": "electric field gradients and quadrupole couplings", "method": {"name": "r²SCAN+rVV10", "program": "dft", "known_error": "In our tests on 74 crystals, 83 quadrupole couplings of various elements lay typically 10% from the measured ones, and within 25% four times in five, though small ones can be far off."}, "notes": ["The gradients are for atoms at rest. Vzz is the tensor's principal value of largest size. A coupling is the size of eQVzz/h, for the isotope's tabulated quadrupole moment Q (Stone, IAEA, INDC(NDS)-0833, 2021). A site's number counts its element's sites in the structure's order.", "Spin–orbit coupling is left out, which can move the gradients at and beside Te. In our tests it moved some heavy elements' by next to nothing, and Bi's in Bi₂Se₃ by over half.", "Our tests had no ²H.", "The remaining notes are on the crystal's structure and ground state.", "The gap in r²SCAN+rVV10 is typically 20 to 30% too narrow, by our tests."], "caution": "Some of these results are doubtful; see the notes after them.", "structure": {"cell": {"a": 3.817, "b": 7.362, "c": 7.828}, "sites": [["Si", "2a", 0, 0, 0], ["H", "4d", 0, 0.1655, 0.1079], ["H", "4e", 0.5, 0.0508, 0.337], ["Te", "2b", 0.5, 0, 0.7922]], "relaxed_in": "r²SCAN+rVV10", "starting_structure": "a calculated one from the Alexandria database"}, "values": {"sites": {"Si": {"Vzz_1e21_V_per_m2": 5.11, "asymmetry": 0.99}, "H1": {"Vzz_1e21_V_per_m2": 1.38, "asymmetry": 0.02, "Vzz_axis": "towards a neighbouring Si", "isotope": "2H", "quadrupole_coupling_size_MHz": 0.095, "highest_NQR_line_MHz": 0.072}, "H2": {"Vzz_1e21_V_per_m2": 3.13, "asymmetry": 0.01, "Vzz_axis": "along b (towards a neighbouring H)", "isotope": "2H", "quadrupole_coupling_size_MHz": 0.216, "highest_NQR_line_MHz": 0.162}, "Te": {"Vzz_1e21_V_per_m2": -61.1, "asymmetry": 0.49}}}, "ground_state": {"method": "r²SCAN+rVV10", "program": "dft", "energy_above_hull_meV_per_atom": 31, "magnetic_order": "none"}, "notes_on_the_results": {"notes": ["Where the asymmetry is near 1, Vzz's sign and axis say little.", "The remaining notes are on the crystal's structure and ground state.", "The crystal's relaxation began in space group Cm with 6 atoms in the primitive cell, and ended within 0.03 Å of the higher symmetry of space group Amm2."]}, "run_times": {"this_property": ["r²SCAN+rVV10 single point with electric field gradients (6 atoms, 350 k-points): 17 s on 4 vCPUs (Intel Xeon)."]}}